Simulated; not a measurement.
{"formula": "SrPd5Si2", "space_group": "Immm", "property": "relaxed structure and formation energy", "method": {"name": "r²SCAN", "program": "dft", "known_error": "On alloys and other crystals with few anions or none in our tests, it missed measured formation enthalpies by 0.05 eV per atom and volumes by 1.5% on average. Its competing phases and elements may have used one too. Put on one zero, their energies agreed within 0.13 meV per atom in nine of ten, but about one magnetic run in fifty ended in another state."}, "notes": ["A learned potential took the relaxation's first steps, and DFT finished it. No distortion of lower symmetry was looked for, except any that an order of spins or orbitals brings, so the crystal may be unstable against one.", "The hull is built from a list of measured and predicted phases of these elements, in the same method. Most of those were relaxed by a learned potential and then loosely by DFT, which in a few left the potential's cell as it was.", "In our tests the cohesive energies of 22 transition metals missed by 0.4 eV per atom on average, and a compound carries its elements' errors in proportion.", "The states at the Fermi level are averaged over about 0.1 eV.", "A label such as Pd1 counts that element's sites, in the structure's order.", "The formation energy is relative to fcc Sr (ferromagnetic in r²SCAN, unlike the real metal; the moments lower that metal by about 8 meV per Sr atom), fcc Pd (ferromagnetic in r²SCAN, unlike the real metal; the moments lower that metal by about 10 meV per Pd atom) and diamond Si.", "Our list of phases has no other structure of this formula, so none was compared."], "structure": {"cell": {"a": 3.917, "b": 6.99, "c": 10.057}, "sites": [["Sr", "2a", 0, 0, 0], ["Pd", "2d", 0.5, 0, 0.5], ["Pd", "8l", 0, 0.1957, 0.3436], ["Si", "4j", 0.5, 0, 0.2646]], "relaxed_in": "r²SCAN", "before_relaxation": {"source": "a calculated one from the Alexandria database", "space_group": "Immm", "cell": {"a": 3.95, "b": 7.031, "c": 10.142}, "sites": [["Sr", "2a", 0, 0, 0], ["Pd", "2d", 0.5, 0, 0.5], ["Pd", "8l", 0, 0.1965, 0.3444], ["Si", "4j", 0.5, 0, 0.2645]]}}, "values": {"formation_energy_eV_per_atom": -0.738, "energy_above_hull_meV_per_atom": 2, "cohesive_energy_eV_per_atom": 4.69, "band_gap_eV": 0.0, "states_at_fermi_level_per_eV_per_atom": 0.38, "unenhanced_sommerfeld_coefficient_mJ_per_K2_per_mol_of_atoms": 0.9, "density_g_per_cm3": 8.15, "volume_Å3_per_atom": 17.21, "magnetic_order": "none", "dimensions_of_bonding": 3, "is_polar": false, "nearest_neighbours_Å": {"Pd–Si": 2.37, "Sr–Pd": 3.29}, "neighbours": {"Sr": "14 Pd (8 at 3.29, 2 at 3.50 and 4 at 3.72 Å), 4 Si at 3.30 Å and 2 Sr at 3.92 Å", "Pd1": "2 Si at 2.37 Å (180° apart), 8 Pd at 2.86 Å and 2 Sr at 3.50 Å", "Pd2": "3 Si (1 at 2.39 and 2 at 2.52 Å), 6 Pd at 2.74 to 3.14 Å and 2 Sr at 3.29 Å", "Si": "7 Pd (1 at 2.37, 2 at 2.39 and 4 at 2.52 Å) and 2 Sr at 3.30 Å"}, "shortest_distances_of_other_pairs_Å": {"Si–Si": 3.92}, "lowest_mixture_of_other_formulas": [{"formula": "SrPd3Si", "space_group": "P4mm", "share_of_atoms": 0.625, "formation_energy_eV_per_atom": -0.775, "structure_is_by_analogy": true}, {"formula": "Pd2Si", "space_group": "P-62m", "share_of_atoms": 0.375, "formation_energy_eV_per_atom": -0.683, "structure_is_from": "the Materials Project"}], "energy_above_that_mixture_meV_per_atom": 2}, "notes_on_the_results": {"notes": ["The relaxed crystal is itself among the listed phases, one from Alexandria.", "No lower state came from starting with parallel spins."]}, "run_times": {"relaxation_and_ground_state": ["The learned potential PET-MAD, first guess at the structure, which DFT may not use (8 atoms): 20 s on 4 vCPUs (AMD EPYC).", "r²SCAN single point, 5 runs (8 atoms): from 10 s (72 k-points, spin-polarised) to 25 s (640 k-points) on 4 vCPUs (AMD EPYC), summing to 73 s.", "r²SCAN relaxation, 2 runs (8 atoms): 8 s (288 k-points, 5 steps) and 11 s (640 k-points, 4 steps) on 16 vCPUs (AMD EPYC).", "r²SCAN single point with band energies (8 atoms, 320 k-points, bands at 286 k-points): 12 s on 16 vCPUs (AMD EPYC).", "Together these used 14 vCPU-minutes."]}}